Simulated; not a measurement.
{"formula": "AlBr3", "space_group": "P2_1/c", "property": "relaxed structure and ground state", "method": {"name": "PBE0", "program": "dft", "in_general": "The crystal is relaxed with density functional theory in a plane-wave PAW code, using PBE0, a hybrid functional with a quarter of exact exchange, with spin. DFT starts from a learned potential's guess (PET-MAD or PET-OMat) where that lies near the starting structure, and from the starting structure too where the guess goes far. A few collinear magnetic orders are tried wherever a moment survives, and the relaxation keeps the starting symmetry unless such an order lowers it. All this is at 0 K, for perfectly ordered crystals, without zero-point energy, spin–orbit coupling, a Hubbard U or long-range dispersion forces. Here r²SCAN relaxes each crystal first and searches its magnetic orders. PBE0 then relaxes it again on a coarser k-mesh, and its energy is corrected to the usual mesh by the change that r²SCAN shows between the two. In HSE06, where we tested it, that leaves an error of about 2 meV per atom in an insulator, and up to 20 in a metal. Where both functionals give a crystal no moments and a gap of over 0.15 eV, and r²SCAN shows that the coarser mesh displaces its structure, that is corrected in the same way."}, "caution": "Some of these results are doubtful; see the notes after them.", "values": {"volume_Å3_per_atom": 46.26, "density_g_per_cm3": 2.39, "formation_energy_eV_per_atom": -1.262, "band_gap_eV": 6.37, "least_direct_gap_eV": 6.37, "magnetic_order": "none"}, "structure": {"cell": {"a": 7.664, "b": 10.33, "c": 9.4, "beta": 95.86}, "sites": [["Al", "4e", 0.1881, 0.0701, 0.0607], ["Br", "4e", 0.0942, 0.5508, 0.3456], ["Br", "4e", 0.2356, 0.2225, 0.5063], ["Br", "4e", 0.3887, 0.5435, 0.699]], "relaxed_in": "PBE0", "starting_structure": "a measured one from the Crystallography Open Database", "before_relaxation": {"space_group": "P2_1/c", "cell": {"a": 7.525, "b": 7.095, "c": 10.301, "beta": 96.45}, "sites": [["Al", "4e", 0.1975, 0.0918, 0.0508], ["Br", "4e", 0.0815, 0.5686, 0.3537], ["Br", "4e", 0.2499, 0.1075, 0.5096], ["Br", "4e", 0.4007, 0.5847, 0.6676]]}}, "measured": ["Measured at 293 K: a = 7.525 Å, b = 7.095 Å, c = 10.301 Å and β = 96.45° (Acta Chemica Scandinavica, 1997; COD 1557154). The relaxed volume is 35.5% larger. In the measured cell, the relaxed fractional coordinates put the farthest atom 0.82 Å from its measured place."], "notes_on_the_results": {"notes": ["Relaxed AlBr₃: space group P2_1/c, 16 atoms in the primitive cell, 46.26 Å³ per atom, 2.39 g/cm³", "Neighbours: Al has 4 Br (2 at 2.24, 1 at 2.42 and 1 at 2.43 Å) [AlBr₄ tetrahedron, angles 94 to 121°]. Br1 has 2 Al at 2.42 and 2.43 Å (86° apart). Br2 has 1 Al at 2.24 Å. Br3 has 1 Al at 2.24 Å. The shortest Al–Al distance is 3.32 Å.", "The strongest bonds, judged by their lengths, form separate Al₂Br₆ groups, and the shortest contact between those is Br–Br at 4.14 Å.", "Formation energy: −1.262 eV per atom, from fcc Al (space group Fm-3m) and solid Br₂ (space group Cmce).", "Magnetism: no moments.", "r²SCAN had relaxed the crystal to 35.51 Å³ per atom.", "Band gap (PBE0): 6.37 eV, direct, at Γ. On this structure r²SCAN's gap is 5.11 eV, and direct."], "on_the_method": {"caveats": ["Its layers, chains or molecules are all but unbound in this functional, so its volume probably depends on where the relaxation stopped."]}}, "run_times": {"this_calculation": ["r²SCAN single point, 2 runs (16 atoms): 9 s (4 k-points) and 16 s (18 k-points, spin-polarised) on 4 vCPUs (Intel Xeon).", "r²SCAN single point (16 atoms, 60 k-points): 8 s on 16 vCPUs (Intel Xeon).", "r²SCAN relaxation, 2 runs (16 atoms): 6 s (75 k-points, 2 steps) and 8 s (18 k-points, 7 steps) on 16 vCPUs (Intel Xeon).", "PBE0 relaxation, 2 runs (16 atoms): 14 s (4 k-points, 2 steps) and 88 s (8 k-points, 15 steps) on 16 vCPUs (AMD EPYC).", "r²SCAN single point with band energies (16 atoms, 16 k-points, bands at 50 k-points): 10 s on 16 vCPUs (AMD EPYC).", "r²SCAN single point with band energies (16 atoms, 16 k-points, bands at 5 k-points): 13 s on 4 vCPUs (Intel Xeon).", "PBE0 single point (16 atoms, 8 k-points): 7 s on 32 vCPUs (AMD EPYC).", "Together these used 42 vCPU-minutes."]}}